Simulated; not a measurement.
{"material": "amorphous SiO₂/largely crystalline HfO₂ with an oxide layer of 75% Sn and 25% Tc", "family": "dipole layers between amorphous silica and largely crystalline hafnia", "design": {"dopant": "Tc", "codopant": "Sn", "share": 75}, "added_cations_1e14_per_cm2": {"Sn": 5.44, "Tc": 1.81}, "method": "Learned potentials made this structure. NEP89 quenched the two films, and PET-MAD relaxed them, and then, with every mass set to 25 u, melted the middle of the stack at 5000 K, held it at 3200 K for 4.5 ps, cooled it to 1400 K in 9 ps and then to 100 K, and relaxed it. r²SCAN at 500 eV (PAW, Γ point, dipole correction) then relaxed it for up to 12 steps, towards 0.12 eV/Å. Atoms tagged 0 stayed where the potentials put them, and those tagged 2 moved as one body. The undoped stacks' and crystalline oxides' values were calculated beforehand in the DFT code, with the same PAW files. A threshold shift is the vacuum step of a blank, which is the same stack with a layer of HfO₂, less this stack's. In trials with Tc alone, no chain of bonds joined the silica to the hafnia in 8 of 11 cells. The shift of such a cell is that of two separate faces with the oxide between them, and not of a bonded gate stack.", "check_against_measurements": "This method missed its check: for six elements, differences between mean shifts were 0.32 V off, where 0.25 was allowed and predicting no change gives 0.44. That supports a large change's direction, and not its size. The other quantities are unchecked. No measured shift was compared for Sn. No measured shift was compared for Tc.", "limits": "There is no silicon channel, gate metal or fixed charge, and the layer was put at the interface by hand. The potentials have no explicit long-range electrostatics. PET-MAD's energies favour large dipoles more than r²SCAN's do, so it probably exaggerates differences between layers. The slab's free faces can set its gap. The melt's height is fixed by an assumed volume for each oxide, which the added thickness mostly repeats.", "note": "This is one small glass. Its step scatters from glass to glass by 0.6 to 1.2 V, depending on the layer, so only the mean of many is a prediction. A state's shares are as the DFT code divides it among the atoms, and another division would give other shares.", "zero_of_the_shifts": "The blank only adds HfO₂ to HfO₂, which should shift nothing, yet its vacuum step lies 0.26 ± 0.05 V from that of the stack with no layer, for an unknown cause. So the zero of these shifts is unsure by about that much, and those from the blank were mostly more negative than the measured ones.", "threshold_shift_of_all_cells_V": {"mean": 0.016, "standard_error": 0.079, "cells": 110, "mean_from_the_stack_with_no_layer": 0.303}, "r2SCAN": {"vacuum_step_hafnia_less_silica_eV": -1.231, "slab_gap_eV": 1.837, "highest_filled_state_shares": {"Si": 0.03, "O": 0.96, "Hf": 0.0, "Sn": 0.01, "Tc": 0.0}, "lowest_empty_state_shares": {"Si": 0.0, "O": 0.5, "Hf": 0.02, "Sn": 0.01, "Tc": 0.47}, "threshold_shift_V": 0.835, "largest_force_left_eV_per_angstrom": 0.284, "dopants": {"Sn": {"effective_coordination_number": 4.88, "oxygen_bond_angstrom": 2.02, "share_of_its_oxygens_on_Si": 0.58, "share_of_its_oxygens_on_Hf": 0.35}, "Tc": {"effective_coordination_number": 3.96, "oxygen_bond_angstrom": 1.73, "share_of_its_oxygens_on_Si": 0.0, "share_of_its_oxygens_on_Hf": 0.44}}, "Si_O_Si_bridges": 40, "oxygens_on_one_Si": 16, "O_O_bonds": 0}, "structure_from_the_learned_potentials": {"cell_angstrom": [10.5, 10.5, 31.0], "elements": "Si O O Si Si Si Si O O Si Si O Si O O O O O O Si O O Si O O O O Si O Si O Si O O O O O O Si O O O Si O Si O Si Si O Si O Si Si O O Si O O O O O O O Si O Si O O O O O O O O O O Hf O O O O O O Hf Hf O Hf Hf Hf Hf O Hf O O Hf Hf Hf O O O O O O Hf Hf O O O O O O O Hf O O Hf O O O O O Hf O Hf O O O O O O O Hf O Hf O Hf Hf O O O Hf O Hf Hf Sn O O O O Sn O O O O Sn O O Sn O O Tc O Sn Sn O O Tc O O O O", "tags": "111001111100101010001101100110101000101010111000011100101001101101110101111211211211111112111211211121221121112122111221211122121221121121112211111111111111111111111111111", "positions_angstrom": [[3.882, 9.604, 16.126], [4.221, 4.408, 10.711], [4.086, 8.387, 12.165], [3.596, 3.694, 6.651], [5.059, 10.08, 8.471], [6.76, 3.047, 13.76], [1.491, 5.869, 12.887], [3.01, 0.236, 16.828], [3.343, 9.287, 14.619], [3.694, 7.993, 13.676], [6.963, 6.134, 8.238], [6.933, 4.547, 8.529], [10.022, 0.145, 11.286], [4.485, 0.013, 5.26], [3.948, 4.647, 13.385], [4.47, 0.942, 7.775], [8.838, 0.602, 17.474], [0.477, 1.61, 7.918], [4.698, 9.013, 7.323], [1.615, 8.083, 7.11], [1.528, 4.514, 13.77], [10.361, 5.872, 9.374], [4.222, 6.594, 6.604], [10.453, 4.004, 11.311], [7.844, 3.792, 10.763], [10.227, 4.294, 7.26], [6.672, 10.283, 8.637], [4.211, 9.836, 11.461], [2.678, 2.352, 12.871], [5.058, 1.201, 6.257], [8.254, 6.721, 11.968], [3.952, 9.093, 5.859], [9.99, 10.347, 9.706], [4.401, 7.62, 5.323], [2.312, 8.982, 5.901], [0.42, 6.954, 7.037], [2.386, 7.036, 13.557], [8.428, 6.353, 7.536], [4.224, 3.146, 9.688], [5.656, 6.439, 7.346], [0.671, 1.298, 11.462], [4.059, 3.789, 8.198], [2.283, 1.494, 11.559], [3.109, 2.093, 10.262], [7.161, 3.239, 9.439], [4.502, 2.638, 5.807], [7.608, 0.792, 7.738], [0.862, 3.185, 7.735], [8.03, 2.126, 8.61], [6.798, 7.149, 11.247], [8.568, 0.691, 11.719], [0.809, 4.856, 10.249], [9.959, 5.845, 7.776], [2.048, 3.235, 6.635], [10.276, 9.265, 12.149], [10.395, 0.1, 8.172], [6.872, 6.927, 9.647], [1.39, 3.783, 9.162], [3.802, 5.15, 6.002], [4.419, 9.657, 9.864], [2.751, 10.467, 11.69], [8.996, 0.065, 7.309], [7.235, 1.502, 13.926], [4.966, 4.649, 12.117], [0.916, 9.347, 7.911], [2.833, 3.553, 13.95], [5.724, 2.514, 9.728], [6.728, 8.714, 11.507], [6.688, 1.162, 6.422], [1.787, 5.713, 11.266], [2.917, 7.122, 7.519], [5.799, 6.041, 11.937], [6.386, 1.902, 20.883], [9.502, 2.343, 20.5], [0.972, 6.847, 20.858], [6.862, 0.311, 25.74], [2.868, 0.431, 19.96], [4.106, 0.146, 21.678], [8.792, 6.087, 24.099], [10.142, 5.287, 19.326], [2.552, 9.047, 19.725], [10.056, 4.047, 23.358], [5.516, 9.96, 16.101], [9.851, 7.703, 19.844], [6.704, 0.213, 17.839], [8.228, 4.716, 17.649], [5.158, 3.043, 19.613], [6.587, 6.502, 20.765], [0.323, 2.423, 22.32], [5.389, 5.888, 24.609], [9.287, 7.644, 21.97], [5.673, 2.374, 22.817], [3.333, 5.182, 20.655], [3.702, 9.479, 24.567], [6.159, 10.274, 20.928], [10.416, 5.965, 22.712], [7.728, 7.666, 23.393], [8.638, 5.205, 21.499], [8.002, 7.121, 19.591], [1.629, 0.945, 21.529], [6.774, 4.889, 25.583], [10.249, 9.16, 18.421], [0.494, 7.588, 23.863], [5.622, 9.93, 24.549], [8.65, 4.143, 19.943], [9.339, 0.085, 14.931], [7.536, 2.754, 23.65], [6.337, 6.155, 22.786], [4.212, 2.859, 21.423], [4.98, 7.103, 19.633], [2.114, 2.55, 23.484], [2.481, 6.41, 18.543], [2.866, 0.622, 23.312], [6.187, 7.958, 24.719], [9.825, 7.014, 17.551], [6.377, 4.066, 16.836], [1.588, 3.698, 17.918], [6.507, 0.343, 22.932], [4.748, 4.174, 23.586], [6.594, 4.556, 19.936], [3.635, 6.619, 25.111], [2.994, 4.175, 22.456], [8.394, 2.827, 16.003], [2.973, 7.32, 20.511], [8.67, 9.345, 24.011], [10.014, 0.879, 23.454], [1.251, 3.822, 21.215], [9.026, 2.474, 25.689], [10.219, 8.085, 15.183], [1.962, 5.713, 23.077], [4.582, 1.365, 24.136], [9.83, 0.537, 19.334], [5.857, 3.333, 12.459], [8.304, 1.003, 24.57], [6.69, 8.441, 21.674], [10.302, 9.352, 22.84], [8.428, 4.13, 24.784], [10.003, 2.483, 13.768], [6.022, 6.213, 16.666], [3.598, 2.047, 18.832], [2.585, 7.746, 23.867], [1.58, 9.677, 23.615], [1.576, 4.817, 19.438], [4.356, 6.484, 17.849], [9.48, 9.269, 16.579], [5.244, 0.338, 12.201], [7.98, 4.145, 13.696], [4.742, 4.407, 17.965], [10.103, 9.65, 20.819], [6.42, 7.952, 15.552], [7.71, 10.379, 19.6], [6.391, 2.289, 17.988], [3.972, 8.17, 16.912], [7.556, 8.826, 16.98], [9.408, 7.986, 13.344], [5.917, 3.468, 15.095], [7.614, 8.829, 14.02], [7.07, 10.379, 12.665], [5.006, 7.315, 14.361], [3.668, 7.763, 22.269], [9.227, 5.763, 16.539], [10.382, 6.24, 13.044], [8.877, 4.772, 12.102], [2.343, 2.085, 17.145], [5.176, 10.354, 19.145], [10.471, 4.887, 15.877], [9.558, 1.82, 15.226], [0.524, 1.814, 16.148], [3.035, 2.998, 15.45], [8.171, 6.406, 15.304], [1.187, 1.044, 18.791]]}, "structure_after_r2SCAN": {"cell_angstrom": [10.5, 10.5, 31.0], "elements": "Si O O Si Si Si Si O O Si Si O Si O O O O O O Si O O Si O O O O Si O Si O Si O O O O O O Si O O O Si O Si O Si Si O Si O Si Si O O Si O O O O O O O Si O Si O O O O O O O O O O Hf O O O O O O Hf Hf O Hf Hf Hf Hf O Hf O O Hf Hf Hf O O O O O O Hf Hf O O O O O O O Hf O O Hf O O O O O Hf O Hf O O O O O O O Hf O Hf O Hf Hf O O O Hf O Hf Hf Sn O O O O Sn O O O O Sn O O Sn O O Tc O Sn Sn O O Tc O O O O", "tags": "111001111100101010001101100110101000101010111000011100101001101101110101111211211211111112111211211121221121112122111221211122121221121121112211111111111111111111111111111", "positions_angstrom": [[3.982, 9.741, 15.976], [4.17, 4.376, 10.689], [3.968, 8.353, 12.067], [3.596, 3.694, 6.651], [5.059, 10.08, 8.471], [6.73, 3.026, 13.687], [1.482, 5.854, 12.902], [3.015, 0.209, 16.788], [3.352, 9.318, 14.54], [3.665, 7.999, 13.602], [6.963, 6.134, 8.238], [6.933, 4.547, 8.529], [10.021, 0.13, 11.261], [4.485, 0.013, 5.26], [3.958, 4.667, 13.346], [4.47, 0.942, 7.775], [8.863, 0.772, 17.226], [0.477, 1.61, 7.918], [4.698, 9.013, 7.323], [1.615, 8.083, 7.11], [1.548, 4.511, 13.803], [10.351, 5.871, 9.38], [4.222, 6.594, 6.604], [10.448, 3.995, 11.302], [7.844, 3.775, 10.76], [10.227, 4.294, 7.26], [6.672, 10.283, 8.637], [4.166, 9.827, 11.444], [2.67, 2.416, 12.732], [5.058, 1.201, 6.257], [8.25, 6.72, 11.968], [3.952, 9.093, 5.859], [9.98, 10.328, 9.693], [4.401, 7.62, 5.323], [2.312, 8.982, 5.901], [0.42, 6.954, 7.037], [2.363, 7.031, 13.584], [8.428, 6.353, 7.536], [4.216, 3.118, 9.662], [5.656, 6.439, 7.346], [0.643, 1.305, 11.438], [4.059, 3.789, 8.198], [2.255, 1.501, 11.477], [3.094, 2.046, 10.172], [7.157, 3.235, 9.43], [4.502, 2.638, 5.807], [7.608, 0.792, 7.738], [0.862, 3.185, 7.735], [8.03, 2.126, 8.61], [6.795, 7.134, 11.233], [8.554, 0.645, 11.684], [0.805, 4.856, 10.244], [9.959, 5.845, 7.776], [2.048, 3.235, 6.635], [10.302, 9.245, 12.104], [10.395, 0.1, 8.172], [6.89, 6.944, 9.636], [1.39, 3.783, 9.162], [3.802, 5.15, 6.002], [4.415, 9.676, 9.862], [2.721, 10.482, 11.674], [8.996, 0.065, 7.309], [7.274, 1.51, 13.854], [4.956, 4.629, 12.064], [0.916, 9.347, 7.911], [2.857, 3.544, 13.866], [5.722, 2.507, 9.722], [6.688, 8.69, 11.539], [6.688, 1.162, 6.422], [1.772, 5.705, 11.283], [2.917, 7.122, 7.519], [5.801, 6.005, 11.875], [6.555, 2.098, 20.707], [9.617, 2.36, 20.455], [1.04, 6.8, 20.481], [7.061, 0.489, 25.55], [3.007, 0.516, 19.817], [4.278, 0.237, 21.492], [8.99, 6.265, 23.91], [10.247, 4.708, 18.829], [2.562, 9.136, 19.622], [10.255, 4.225, 23.169], [5.552, 10.26, 15.898], [9.982, 7.966, 19.703], [6.731, 0.395, 17.661], [8.132, 4.678, 17.849], [5.22, 3.232, 19.496], [6.718, 6.715, 20.568], [0.505, 2.582, 22.136], [5.588, 6.065, 24.42], [9.498, 7.84, 21.798], [5.866, 2.568, 22.648], [3.535, 5.244, 20.441], [3.901, 9.657, 24.378], [6.326, 10.449, 20.757], [10.609, 6.116, 22.512], [7.927, 7.843, 23.204], [9.042, 5.382, 21.178], [8.175, 7.278, 19.388], [1.817, 1.097, 21.373], [6.973, 5.067, 25.394], [10.247, 9.342, 18.188], [0.693, 7.766, 23.674], [5.821, 10.108, 24.36], [8.627, 4.074, 19.882], [9.475, 0.208, 14.777], [7.734, 2.932, 23.46], [6.572, 6.328, 22.587], [4.313, 2.908, 21.312], [5.098, 7.249, 19.453], [2.312, 2.728, 23.295], [2.674, 6.534, 18.351], [3.065, 0.8, 23.123], [6.386, 8.136, 24.53], [10.419, 6.969, 17.749], [6.531, 4.146, 16.645], [2.143, 3.884, 17.738], [6.706, 0.521, 22.743], [4.946, 4.352, 23.397], [6.632, 4.712, 20.078], [3.834, 6.797, 24.922], [3.182, 4.321, 22.294], [8.388, 2.983, 15.911], [3.096, 7.411, 20.308], [8.869, 9.523, 23.821], [10.213, 1.057, 23.265], [1.439, 3.951, 21.021], [9.225, 2.652, 25.5], [10.24, 8.166, 15.102], [2.161, 5.891, 22.888], [4.781, 1.543, 23.946], [9.901, 0.701, 19.131], [5.818, 3.289, 12.39], [8.503, 1.181, 24.381], [6.891, 8.629, 21.494], [10.5, 9.546, 22.672], [8.627, 4.308, 24.595], [10.01, 2.637, 13.766], [6.124, 6.246, 16.399], [3.776, 2.078, 18.698], [2.784, 7.924, 23.678], [1.779, 9.855, 23.426], [1.736, 4.916, 19.252], [4.516, 6.535, 17.69], [9.428, 9.381, 16.385], [5.202, 0.274, 12.259], [7.891, 4.199, 13.652], [4.955, 4.55, 17.876], [10.258, 9.862, 20.623], [6.34, 8.078, 15.492], [7.833, 10.587, 19.405], [6.457, 2.42, 17.898], [4.371, 8.293, 16.707], [7.532, 8.94, 16.867], [9.435, 7.975, 13.288], [5.88, 3.393, 15.018], [7.656, 8.832, 14.038], [7.059, 10.365, 12.641], [5.046, 7.392, 14.197], [3.832, 7.877, 22.047], [9.605, 5.594, 17.062], [10.371, 6.205, 13.067], [8.874, 4.764, 12.087], [2.45, 2.113, 17.036], [5.297, 10.415, 18.999], [10.707, 4.714, 16.19], [9.578, 1.933, 15.207], [0.528, 2.003, 16.152], [3.108, 2.858, 15.296], [8.604, 6.278, 15.85], [1.292, 1.22, 18.653]]}, "run_times": ["melt and quench of 2 cells with the learned potential PET-MAD, 64 runs (171 atoms): 4,347 to 7,940 s each on 4 vCPUs (AMD EPYC).", "r²SCAN relaxation, 126 runs (171 atoms): 133 to 1,594 s each on 16 vCPUs (AMD EPYC, Intel Xeon).", "HSE06 single point, 4 runs (171 atoms): 742 to 1,314 s each on 16 vCPUs (AMD EPYC)."]}